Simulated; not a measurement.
{"formula": "Fr2U3S6", "space_group": "C2/m", "property": "electric field gradients and quadrupole couplings", "method": {"name": "r²SCAN+rVV10", "program": "dft", "known_error": "In our tests on 74 crystals, none a known magnet or with a U, 83 quadrupole couplings lay typically 10% from the measured ones, but small ones can be far off, and in four salts with nearly degenerate d orbitals Fe's Mössbauer splittings were mostly 1.6 to 3 times too large."}, "notes": ["The gradients are for atoms at rest. Vzz is the tensor's principal value of largest size. A coupling is the size of eQVzz/h, for the isotope's tabulated quadrupole moment Q (Stone, IAEA, INDC(NDS)-0833, 2021). A site's number counts its element's sites in the structure's order.", "Spin–orbit coupling is left out, which can move the gradients at and beside U. In our tests it moved some heavy elements' by next to nothing, and Bi's in Bi₂Se₃ by over half.", "We haven't compared a gradient at Fr with measurement, so the known error doesn't cover it.", "The gradients are those of the magnetic state, whose order, uneven filling of the orbitals or slight distortion can give a site a gradient or an asymmetry that the structure's symmetry forbids. Where it makes a site's atoms differ, the largest is given. An NQR line leaves out the hyperfine field of that order, which would split it.", "The remaining notes are on the crystal's structure and ground state.", "Nearly all the compounds of Fr from which the hull is built are copies of like elements' compounds, so a missing competing phase is likelier than usual.", "A partly filled 5f shell has several states in r²SCAN, and a calculation can end in one that is up to 0.1 eV per atom above the lowest, with another gap and another ranking of the magnetic orders. In our tests, r²SCAN's volumes for metals with moments on uranium ran from 4% too small to 7% too large.", "DFT can miss strong correlation in the 5f bands of uranium, so the real states at the Fermi level may be quite different.", "r²SCAN+rVV10 can give a metal moments that are too large, or that the real one lacks, and can choose the wrong order."], "caution": "Some of these results are doubtful; see the notes after them.", "values": {"sites": {"Fr": {"Vzz_1e21_V_per_m2": -31.3, "asymmetry": 0.0}, "U1": {"Vzz_1e21_V_per_m2": null}, "U2": {"Vzz_1e21_V_per_m2": null}, "S1": {"Vzz_1e21_V_per_m2": 0.23, "asymmetry": 0.72, "Vzz_axis": "at 52° to its shortest bond (to U)", "isotope": "33S", "quadrupole_coupling_size_MHz": 0.392, "highest_NQR_line_MHz": 0.212}, "S2": {"Vzz_1e21_V_per_m2": -0.17, "asymmetry": 0.95, "Vzz_axis": "at 13° to its shortest bond (to U)", "isotope": "33S", "quadrupole_coupling_size_MHz": 0.288, "highest_NQR_line_MHz": 0.164}}}, "structure": {"cell": {"a": 7.116, "b": 12.324, "c": 8.655, "beta": 105.87}, "sites": [["Fr", "4g", 0, 0.1668, 0], ["U", "2c", 0, 0, 0.5], ["U", "4h", 0, 0.334, 0.5], ["S", "4i", 0.2737, 0, 0.3236], ["S", "8j", 0.2247, 0.1672, 0.6759]], "relaxed_in": "r²SCAN+rVV10", "starting_structure": "a guess, made by putting other elements into another crystal's structure, with its cell estimated from like compounds, by learned potentials and a fit to DFT's volumes"}, "ground_state": {"method": "r²SCAN+rVV10", "program": "dft", "energy_above_hull_meV_per_atom": 0, "magnetic_order": "ferromagnetic", "kind_of_order_is_decided_in_this_method": false}, "notes_on_the_results": {"notes": ["In 10²¹ V/m², Vzz comes out as +12.6 (asymmetry 0.17) at U1 and +12.5 (asymmetry 0.08) at U2. That isn't given as a value, since the f shell may be partly filled, and this calculation can't be relied on for which of its orbitals are filled.", "At S1, a coarser mesh of k-points changes the gradient by 6%.", "At S2, a coarser mesh of k-points changes the gradient by 9%.", "By Löwdin's projections, S1's p orbital along the axis of Vzz holds 1.60 electrons, and the two across it 1.56 each on average; S2's p orbital along the axis of Vzz holds 1.57 electrons, and the two across it 1.58 each on average. These counts move charge from anions to cations, so they compare only between sites with like neighbours, and to about 0.03 electron. In our tests an imbalance of under 0.2 electron followed the gradient poorly.", "At Fr, a coarser mesh of k-points may change the gradient by up to a quarter, or by 0.04 × 10²¹ V/m² where it is small.", "Where the asymmetry is near 1, Vzz's sign and axis say little.", "The remaining notes are on the crystal's structure and ground state.", "The ground state's moments on uranium are the spins alone, without the orbital moments that spin–orbit coupling brings. The real moments on uranium, and their order, may be quite different, and in many such metals they vanish.", "The magnetic order is undecided, since the lowest states are too close to rank with confidence.", "Spin–orbit coupling takes the ground state's density of states at the Fermi level from 0.34 to 0.45 per eV per atom."]}, "run_times": {"this_property": ["r²SCAN+rVV10 single point with electric field gradients, 2 runs (11 atoms, spin-polarised): 78 s (240 k-points) and 5.7 min (504 k-points) on 16 vCPUs.", "r²SCAN+rVV10 single point (11 atoms, 294 k-points, spin-polarised): 3.5 min on 16 vCPUs (Intel Xeon).", "Together these used 2.8 vCPU-hours."]}}